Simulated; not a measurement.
{"formula": "HoB12", "space_group": "Fm-3m", "property": "Bader charges", "method": {"name": "r²SCAN, with Bader's analysis of the density", "program": "our DFT code", "known_error": "In our tests on ten compounds of lanthanides with 4f in the core, our DFT code's charge on the lanthanide was 0.03 to 0.08 e higher than VASP's, and no other element's differed by more."}, "notes": ["A Bader charge is not an oxidation state: in a salt it's usually smaller, and in an alloy it also counts how the atoms share the space.", "Our own script averages the atoms' charges, and gives any maximum of the density on a bond between two like atoms of a non-metal or metalloid to those atoms.", "Electrons between the atoms, as in an electride, count as an atom's unless the density has a maximum there.", "The remaining notes are on the crystal's structure and ground state.", "Ho is calculated as trivalent, with its 4f electrons held in the core, so their moment and levels are left out. Its PAW file is pslibrary's, regenerated with an added f projector that was set by agreement with VASP."], "structure": {"cell": {"a": 7.475}, "sites": [["Ho", "4a", 0, 0, 0], ["B", "48i", 0.5, 0.169, 0.169]], "relaxed_in": "r²SCAN", "starting_structure": "a calculated one from the Materials Project"}, "values": {"mean_charges_e": {"Ho": 1.8, "B": -0.15}, "mean_basin_volumes_Å3": {"Ho": 12.9, "B": 7.6}}, "ground_state": {"method": "r²SCAN", "program": "our DFT code", "energy_above_hull_meV_per_atom": 0, "magnetic_order_without_4f_moments": "none"}, "run_times": {"this_property": ["Our DFT code, r²SCAN single point with Bader charges (13 atoms, 1,024 k-points): 13 s on 4 vCPUs (AMD EPYC)."]}}